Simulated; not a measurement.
{"formula": "In2CrWO8", "space_group": "Cmmm", "property": "magnetic ordering temperature, exchange couplings and magnons", "method": {"name": "r²SCAN+U (U = 1 eV on Cr and 3 eV on W) fit to collinear orders' energies, with a classical Monte Carlo", "program": "The DFT code and UppASD 6.0.2", "known_error": "On oxides and fluorides with a U it was mostly too low, and came within a quarter of the measured ordering temperature for 7 of 9 in our first test but only 1 of 11 in a second, where it gave 0.1 to 2 times the measured one, and it was far too high for a ferromagnetic iodide."}, "notes": ["These values belong to the calculated collinear order, which may well not be the real one, and another order would have others.", "The couplings are from the energies of collinear orders, with the relaxed crystal held. 10 runs were made, in cells of up to 24 atoms. The k-meshes have 72 points.", "They are fitted to E = −Σ J e·e over pairs of unit vectors, so a positive J favours parallel spins. There are 5 couplings, out to 9.1 Å, which take in those of longer bonds. The fit has no separate term for one bond within that reach, at 6.87 Å, so its coupling is either missing or taken in by others. They have as many terms as there are energies, so nothing tests the fit.", "The model leaves out anisotropy, which can hold a collinear order against a small gain.", "The Curie–Weiss temperature is much rougher than an ordering temperature, and can have the wrong sign where couplings compete.", "A coupling's neighbours are the number of such pairs that an atom of its first site has, on average.", "With the same couplings, quantum spins S would have mean-field and Curie–Weiss temperatures (S + 1)/S times as large as these classical ones.", "With a U the couplings and magnons may still be too strong. Classical spins order too low, which can hide that in the temperature.", "The values leave out spin–orbit coupling.", "The remaining notes are on the crystal's structure and ground state.", "r²SCAN+U can choose the wrong magnetic order, or give one to a crystal that really has none."], "caution": "Some of these results are doubtful; see the notes after them.", "structure": {"cell": {"a": 6.615, "b": 6.87, "c": 6.182}, "sites": [["In", "4k", 0, 0, 0.2457], ["Cr", "2b", 0.5, 0, 0], ["W", "2c", 0.5, 0, 0.5], ["O", "4g", 0.2231, 0, 0], ["O", "4h", 0.2121, 0, 0.5], ["O", "8n", 0, 0.3202, 0.2596]], "relaxed_in": "r²SCAN+U (U = 1 eV on Cr and 3 eV on W)", "starting_structure": "a calculated one from the Alexandria database"}, "values": {"neel_temperature_K": 5.7, "mean_field_temperature_K": 12, "curie_weiss_temperature_K": -11, "model_keeps_the_order": false, "magnon_bandwidth_meV": null, "mean_spins_with_what_they_induce_μB": {"Cr": 2.0}, "chief_couplings": [{"pair": "Cr–Cr", "distance_Å": 4.77, "neighbours": 4, "spins": "half opposed", "J_meV": -0.01}, {"pair": "Cr–Cr", "distance_Å": 6.18, "neighbours": 2, "spins": "opposed", "J_meV": -0.86}, {"pair": "Cr–Cr", "distance_Å": 6.61, "neighbours": 2, "spins": "opposed", "J_meV": -0.74}, {"pair": "Cr–Cr", "distance_Å": 7.81, "neighbours": 8, "spins": "half opposed", "J_meV": 0.04}, {"pair": "Cr–Cr", "distance_Å": 9.05, "neighbours": 4, "spins": "parallel", "J_meV": 0.0}]}, "ground_state": {"method": "r²SCAN+U", "program": "dft", "energy_above_hull_meV_per_atom": 73, "magnetic_order": "antiferromagnetic"}, "notes_on_the_results": {"notes": ["All of one atom's couplings add up to: Cr +3.21 meV. In such a sum each counts as positive where it favours this order. In the model, parallel spins lie 3.0 meV per spin above this order, with the structure held.", "Cooled in UppASD, the model ends in a spiral or canted state, 0.01 meV per spin below this order. That gain is 0.4% of the cooled state's energy. In that state the Cr–Cr pairs at 7.81 Å that are opposed in this order have a mean cosine of −0.17, and the Cr–Cr pairs at 7.81 Å that are parallel in this order have a mean cosine of +0.31.", "In a classical Monte Carlo (UppASD) the cooled state orders at 5.7 K, against 12 K in mean field. That state isn't the collinear order that was calculated, but is nearly level with it and has no net moment either, so its temperatures are taken for the crystal's. In one direction its order has next to no stiffness, since its layers or chains are hardly coupled or since couplings cancel, and a lone layer or chain of such spins never quite orders. So the Monte Carlo's figure is only an estimate: the temperature at which the order spreads across the finite sample that was simulated, or across one of its layers. Whether and where the real crystal orders would depend on its anisotropy and on quantum fluctuations, which are left out.", "The remaining notes are on the crystal's structure and ground state.", "In our tests on oxides of tetravalent or pentavalent Cr, so narrow a gap in r²SCAN with a U was typically a quarter of HSE06's. So it may be several times too narrow, though the only one that we could set against measurement was too wide."]}, "run_times": {"this_property": ["r²SCAN+U single point, 10 runs (24 atoms, 72 k-points, spin-polarised): 9 to 19 s each on 16 vCPUs (AMD EPYC), summing to 2.2 min.", "UppASD, classical Heisenberg Monte Carlo temperature scan with the model's ground state and spin waves (2 spins and 20 couplings per cell, supercells of some thousands of spins): 3.2 min on 16 vCPUs (AMD EPYC).", "Together these used 87 vCPU-minutes."]}}